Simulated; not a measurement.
{"formula": "Tl2FeHfO6", "space_group": "R3", "property": "electric field gradients and quadrupole couplings", "method": {"name": "r²SCAN+U (U = 2.5 eV on Fe)", "program": "dft", "known_error": "In our tests on 74 crystals, none a known magnet or with a U, 83 quadrupole couplings lay typically 10% from the measured ones, but small ones can be far off, and in four salts with nearly degenerate d orbitals Fe's Mössbauer splittings were mostly 1.6 to 3 times too large."}, "notes": ["The gradients are for atoms at rest. Vzz is the tensor's principal value of largest size. A coupling is the size of eQVzz/h, for the isotope's tabulated quadrupole moment Q (Stone, IAEA, INDC(NDS)-0833, 2021). A site's number counts its element's sites in the structure's order.", "Spin–orbit coupling is left out, which can move the gradients at and beside Tl and Hf. In our tests it moved some heavy elements' by next to nothing, and Bi's in Bi₂Se₃ by over half.", "We haven't compared a gradient at Tl1 and Tl2 with measurement, so the known error doesn't cover it.", "The gradients are those of the magnetic state, whose order, uneven filling of the orbitals or slight distortion can give a site a gradient or an asymmetry that the structure's symmetry forbids. Where it makes a site's atoms differ, the largest is given. An NQR line leaves out the hyperfine field of that order, which would split it.", "The remaining notes are on the crystal's structure and ground state.", "r²SCAN+U can choose the wrong magnetic order, or give one to a crystal that really has none."], "caution": "The crystal's structure or ground state is in some doubt; see the notes after the results.", "structure": {"cell": {"a": 5.564, "c": 14.252}, "sites": [["Tl", "3a", 0, 0, 0], ["Tl", "3a", 0, 0, 0.4812], ["Fe", "3a", 0, 0, 0.7239], ["Hf", "3a", 0, 0, 0.2247], ["O", "9b", 0.0571, 0.3418, 0.3002], ["O", "9b", 0.0894, 0.7488, 0.7954]], "relaxed_in": "r²SCAN+U (U = 2.5 eV on Fe)", "starting_structure": "a calculated one from the Alexandria database"}, "values": {"sites": {"Tl1": {"Vzz_1e21_V_per_m2": 24.2, "asymmetry": 0.0}, "Tl2": {"Vzz_1e21_V_per_m2": 25.6, "asymmetry": 0.0}, "Fe": {"Vzz_1e21_V_per_m2": 1.73, "asymmetry": 0.0}, "Hf": {"Vzz_1e21_V_per_m2": -1.12, "asymmetry": 0.0, "isotope": "177Hf", "quadrupole_coupling_size_MHz": 91.2, "highest_NQR_line_MHz": 19.5}, "O1": {"Vzz_1e21_V_per_m2": 6.59, "asymmetry": 0.33, "Vzz_axis": "towards a neighbouring Tl", "isotope": "17O", "quadrupole_coupling_size_MHz": 4.08, "highest_NQR_line_MHz": 1.2}, "O2": {"Vzz_1e21_V_per_m2": 3.13, "asymmetry": 0.66, "Vzz_axis": "at 60° to its shortest bond (to Fe)", "isotope": "17O", "quadrupole_coupling_size_MHz": 1.94, "highest_NQR_line_MHz": 0.542}}}, "ground_state": {"method": "r²SCAN+U", "program": "dft", "energy_above_hull_meV_per_atom": 141, "magnetic_order": "antiferromagnetic"}, "notes_on_the_results": {"notes": ["By Löwdin's projections, O1's p orbital along the axis of Vzz holds 1.56 electrons, and the two across it 1.72 each on average; O2's p orbital along the axis of Vzz holds 1.61 electrons, and the two across it 1.70 each on average. These counts move charge from anions to cations, so they compare only between sites with like neighbours, and to about 0.03 electron. In our tests an imbalance of under 0.2 electron followed the gradient poorly.", "At Tl1, Tl2, Fe and Hf, a coarser mesh of k-points may change the gradient by up to a quarter, or by 0.04 × 10²¹ V/m² where it is small.", "The remaining notes are on the crystal's structure and ground state.", "The electrons with a U may settle in several states, and this is the lowest that a search found in this cell.", "The crystal comes out as a metal with its U, which suits insulators: a U favours moments, and an order of charges or orbitals that would open a gap can be missed."]}, "run_times": {"this_property": ["r²SCAN+U single point with electric field gradients, 2 runs (20 atoms, spin-polarised): 2.1 min (392 k-points) and 4.3 min (864 k-points) on 16 vCPUs (Intel Xeon).", "r²SCAN+U single point (20 atoms, 392 k-points, spin-polarised): 89 s on 16 vCPUs (Intel Xeon).", "Together these used 2.1 vCPU-hours."]}}